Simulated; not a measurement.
{"formula": "HfCd2In", "space_group": "P4/mmm", "property": "plasma frequency and Fermi velocity", "method": {"name": "r²SCAN", "program": "The DFT code and BoltzTraP2 26.3.1", "known_error": "In our tests on 28 metals, its plasma frequencies missed the measured ones by 13% in the median and were mostly too high, most of all in the magnets Fe and FeSn, at 1.7 and 2.6 times the measured."}, "notes": ["BoltzTraP2 interpolated the bands from 231 irreducible k-points. The sums over the Fermi surface are at 300 K, without spin–orbit coupling. The plasma frequency is Drude's, unscreened. All electrons are taken to have one mean free path λ, which isn't calculated. Correlations that make electrons heavier are left out."], "values": {"plasma_frequency_eV": 4.73, "rms_fermi_velocity_1e5_m_per_s": 7.54, "resistivity_times_mean_free_path_1e-16_ohm_m2": 17.7, "lowest_plasma_frequency_eV": 4.36, "highest_plasma_frequency_eV": 4.91, "resistivity_times_mean_free_path_along_best_axis_1e-16_ohm_m2": 16.5, "resistivity_times_mean_free_path_along_worst_axis_1e-16_ohm_m2": 20.7}, "structure": {"cell": {"a": 4.313, "c": 4.494}, "sites": [["Hf", "1a", 0, 0, 0], ["Cd", "2e", 0, 0.5, 0.5], ["In", "1c", 0.5, 0.5, 0]], "relaxed_in": "r²SCAN", "starting_structure": "a calculated one from the Alexandria database"}, "ground_state": {"method": "r²SCAN", "program": "dft", "energy_above_hull_meV_per_atom": 0, "magnetic_order": "none"}, "notes_on_the_results": {"notes": ["The plasma frequency is 4.91 eV in the ab plane and 4.36 along c, with a root mean square of 4.73. On their own k-mesh, these sums have 0.32 states per eV and atom at the Fermi level.", "The resistivity times λ is 16.5 × 10⁻¹⁶ Ω m² in the ab plane and 20.7 along c, with a harmonic mean of 17.7."]}, "run_times": {"this_property": ["r²SCAN single point with band energies, 3 runs (4 atoms, 588 k-points): from 18 s (bands at 100 k-points) to 30 s (bands at 320 k-points) on 4 vCPUs (Intel Xeon), summing to 67 s.", "BoltzTraP2, band interpolation and Boltzmann transport, 2 runs (4 atoms, 3 bands): 6 s (231 irreducible k-points) and 7 s (100 irreducible k-points) on 4 vCPUs (Intel Xeon).", "Together these used 5.3 vCPU-minutes."]}}